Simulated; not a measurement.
{"property": "XPS core-level shifts at a defect", "host": "In₀.₅Ga₀.₅As, with In and Ga in alternate (001) planes (the real alloy is mostly random)", "formula": "InGaAs2", "space_group": "P-4m2", "defect": "an interstitial H", "symbol": "H_i(+1)", "charge": 1, "series": ["Core-level shifts of the host's atoms around an interstitial guest in In₀.₅Ga₀.₅As, with In and Ga in alternate (001) planes (the real alloy is mostly random)"], "method": "Every value is calculated by DFT, and not measured, in the plane-wave PAW program VASP 6.6.1. The cell has 216 sites, on a lattice from r²SCAN in our DFT code, with one mean-value k-point, a cutoff of 410 eV, a finer grid for the density than usual and the PAW files As_GW, Ga_GW, H and In. The Ga that gets a hole has Ga_d_GW instead, whose d shell is in the valence, both with the hole and without, but not in the relaxation or the table of atoms. The In that gets a hole has In_d instead, whose d shell is in the valence, both with the hole and without, but not in the relaxation or the table of atoms. The start is the lowest state of this charge in an earlier search of many sites, shapes and spins, in r²SCAN and HSE06. Its relaxation is in the meta-GGA r²SCAN, as a closed shell. That state's bonds, charges and core levels are used to choose at most three atoms, within 5.5 Å of the defect. On that structure, r²SCAN, the screened hybrid HSE06 and the GGA PBEsol give each one's binding energy as the difference of two total energies (ΔSCF), without and with a whole core hole. Its electron leaves the cell, the valence electrons relax, and the atoms and the other core electrons are held. The hole has no spin, and there is no spin–orbit coupling. Such an energy holds a constant of the PAW file, so only its shift is given, from a reference in the same supercell. Our own code aligns each cell with the perfect one by its far atoms' core levels, and takes out the potential of a charged defect's images, as Kumagai and Oba's point charges (Phys. Rev. B 89, 195205) in the crystal's calculated static permittivity. Bader charges are from critic2, with the smooth valence density summed in the whole density's basins, so they can differ from all-electron ones. The warm-ups start from neutral atoms' density, which in a charged cell draws a harmless warning from VASP's mixer (BRMIX).", "definitions": "A positive shift is to a higher binding energy. It's that between two peaks of one sample, with one Fermi level, in the limit of few defects. A defect that moves the Fermi level also moves all the peaks together, which isn't counted. A charged defect's own potential is counted, with no screening by free carriers or by a nearby defect of the other sign. The initial-state part is from the Kohn–Sham core level in the ground state, and the screening part is the rest, which is negative where the electrons screen the hole better than at the reference. The final state is the one that an SCF with a closed shell reached, and there are no satellites, widths or intensities. Few atoms lie beside a dilute defect, so a shift doesn't show that its peak could be seen. A small v is a vacancy.", "lab_check": "This method missed its lab check, whose mark was a mean miss of 25%. On 36 shifts of a host's atom with one or two known bonds changed, r²SCAN's mean miss was 0.63 eV, or 56% of the measured shifts' mean size (59% in HSE06 and 52% in PBEsol). Of the 34 that were measured at 0.3 eV or more, it gave 33 the right sign and 1 almost no shift, but it gave the smaller shift of Si–H in silicon the wrong sign. All are lines of O, C, Si, Ge or As, so no metal's line was checked, and none was measured at a lone defect in a bulk crystal. They are of the same bond at a surface, at an interface or in a film, where its strain, screening and charge differ. Our shift was too large in 13 of the 14 where our defect was charged (mostly O–H), and too small in 15 of the 22 where it was neutral. On 6 shifts between two forms of a guest, mostly in heavily doped or implanted samples, r²SCAN's mean miss was 2.55 eV (89%), with every sign right. Most of that miss is from two shifts in SiO₂ between forms of opposite charge, which it made about 2.5 times too large.", "known_error": "In our tests in r²SCAN, a cell about twice as large moved 35 shifts at 16 charged defects by a mean 0.02 eV (1.5% of their mean size) and at most 0.08, and 12 shifts at 6 neutral ones by a mean 0.04 eV (6%) and at most 0.15, at a deep defect in silicon. A cutoff of 600 eV with harder PAW files for the light elements moved 20 shifts by a mean 0.01 eV (0.7%). Like atoms' core levels in the perfect cells differ by up to 0.04 eV, and mostly by under 0.01, so a shift of under 0.1 eV means little. Searching 61 defects again, with three times the random moves, found a lower state at 7 of their 183 stable charges (4%).", "notes": ["H has no core level.", "With one k-point, atoms that should be alike beside a deep defect in silicon can differ in their places and shifts, and the most shifted of them is the one given. This host's narrow gap probably gives it the same error.", "This PAW file for As freezes the shallow 3d shell that holds the hole, which can put its shifts off, above all beside O or F. "], "lines": [{"line": "As 3d", "atom": "As2", "which": "an As that is bonded to H, and is on or near a site of its own, 1.5 Å from the nearest part of the defect", "neighbours_in_r²SCAN": "1 H at 1.54 Å, 1 Ga at 2.48 Å and 2 In at 2.64 Å", "Bader_charge_in_r²SCAN_e": -0.26, "against": "the line of As in the perfect crystal", "shift_eV": {"r²SCAN": 0.8, "HSE06": 0.83, "PBEsol": 0.68}, "agreement_between_methods": "The three methods agree on the sign. They span 0.15 eV, or 19% of their mean size.", "parts_in_r²SCAN_eV": {"initial_state": 0.66, "screening": 0.14}, "alignment_and_images_included_in_r²SCAN_eV": 0.16, "reference_sites_in_r²SCAN": [{"neighbours": "2 Ga at 2.48 Å and 2 In at 2.63 Å", "Bader_charge_e": -0.69}]}, {"line": "Ga 2p", "atom": "Ga3", "which": "the Ga whose bonds the defect changes most, or one of several such, which is on or near a site of its own, 2.0 Å from the nearest part of the defect", "neighbours_in_r²SCAN": "3 As at 2.41 to 2.43 Å", "Bader_charge_in_r²SCAN_e": 0.66, "against": "the line of Ga in the perfect crystal", "shift_eV": {"r²SCAN": 0.69, "HSE06": 0.75, "PBEsol": 0.61}, "agreement_between_methods": "The three methods agree on the sign. They span 0.14 eV, or 20% of their mean size.", "parts_in_r²SCAN_eV": {"initial_state": 0.72, "screening": -0.03}, "alignment_and_images_included_in_r²SCAN_eV": 0.16, "reference_sites_in_r²SCAN": [{"neighbours": "4 As at 2.48 Å", "Bader_charge_e": 0.68}]}, {"line": "In 3d", "atom": "In13", "which": "of the In at and around the defect, the one with the largest initial-state shift, which is on or near a site of its own, 4.2 Å from the nearest part of the defect", "neighbours_in_r²SCAN": "4 As at 2.61 to 2.65 Å", "Bader_charge_in_r²SCAN_e": 0.71, "against": "the line of In in the perfect crystal", "shift_eV": {"r²SCAN": 0.25, "HSE06": 0.26, "PBEsol": 0.24}, "agreement_between_methods": "The three methods agree on the sign. They span 0.02 eV, or 8% of their mean size.", "parts_in_r²SCAN_eV": {"initial_state": 0.25, "screening": 0.0}, "alignment_and_images_included_in_r²SCAN_eV": 0.16, "reference_sites_in_r²SCAN": [{"neighbours": "4 As at 2.63 Å", "Bader_charge_e": 0.71}]}], "structure_in_r²SCAN": {"shape": "One H lies between the sites, with 1 As at 1.54 Å. Of the host's other atoms, these have drawn apart: Ga–As from 2.48 to 3.51 Å.", "largest_force_eV_per_Å": 0.03, "triplet_above_the_closed_shell_at_this_structure_and_k_point_eV": 1.19, "nearest_and_most_shifted_atoms": {"columns": "atom, x, y and z (Å from the defect's middle), Bader charge (e), and initial-state shift (eV; As 3d, Ga 2p and In 3d) from its own site in the perfect crystal, or for one of the defect's own atoms from its reference. The initial-state shifts of Ga and In are rough here, with the d shell frozen, which has moved them by up to 0.6 eV, or more than their size", "rows": ["H1 0.000 0.000 0.000 -0.28 –", "As2 -1.206 0.001 -0.955 -0.26 +0.66", "Ga3 1.749 0.000 0.946 +0.66 +0.66", "Ga4 -3.066 -0.002 0.678 +0.68 +0.16", "As5 1.289 -2.115 2.038 -0.68 +0.38", "As6 1.288 2.116 2.040 -0.68 +0.38", "In7 -0.834 -2.180 -2.399 +0.70 +0.24", "In8 -0.837 2.185 -2.398 +0.70 +0.24", "As9 3.463 0.003 -0.747 -0.69 +0.34", "As10 -2.899 2.077 2.000 -0.69 +0.23", "As11 -2.899 -2.079 2.001 -0.69 +0.23", "In12 -0.830 -2.047 3.621 +0.71 +0.27", "In13 -0.831 2.056 3.623 +0.71 +0.27", "As14 -0.806 -4.161 -0.696 -0.69 +0.24", "As15 -0.806 4.166 -0.695 -0.69 +0.24", "Ga16 1.294 4.176 0.623 +0.69 +0.26"]}, "primitive_cell_Å": ["4.1530 0.0000 0.0000", "0.0000 4.1530 0.0000", "0.0000 0.0000 5.9224"], "supercell_matrix": [[3, -3, 0], [3, 3, 0], [0, 0, 3]], "nearest_image_Å": 17.6}, "run_times": ["r²SCAN relaxation in VASP, with core levels and a triplet's single point (217 atoms): 2,126 s on 16 vCPUs (AMD EPYC).", "r²SCAN relaxation of the perfect cell in VASP, with core levels (216 atoms): 1,506 s on 16 vCPUs (AMD EPYC).", "r²SCAN single point in VASP, and its Bader charges in critic2, 2 runs (216 to 217 atoms): 931 to 1,220 s each on 16 vCPUs (AMD EPYC, Intel Xeon).", "r²SCAN single points without a core hole and with each, in VASP, from a semilocal warm-up, 6 runs (216 to 217 atoms): 770 to 2,907 s each on 16 vCPUs (AMD EPYC).", "HSE06 single point without a core hole, in VASP, from a semilocal warm-up, 6 runs (216 to 217 atoms): 2,165 to 3,449 s each on 16 vCPUs (AMD EPYC).", "HSE06 single point with a core hole, in VASP, from a semilocal warm-up, 6 runs (216 to 217 atoms): 2,255 to 3,336 s each on 16 vCPUs (AMD EPYC).", "PBEsol single points without a core hole and with each, in VASP, from a semilocal warm-up, 6 runs (216 to 217 atoms): 516 to 1,661 s each on 16 vCPUs (AMD EPYC).", "PBEsol single point without a core hole, in VASP, from a semilocal warm-up (216 atoms): 262 s on 16 vCPUs (AMD EPYC)."]}